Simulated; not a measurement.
{"formula": "ZrAuIn", "space_group": "P6_3mc", "property": "relaxed structure and formation energy", "method": {"name": "r²SCAN", "program": "our DFT code", "known_error": "On alloys and other crystals with few anions or none in our tests, it missed measured formation enthalpies by 0.05 eV per atom and volumes by 1.5% on average. Its competing phases and elements may have used any of our builds. Put on one zero, their energies agreed within 0.13 meV per atom in nine of ten, but about one magnetic run in fifty ended in another state."}, "notes": ["A learned potential took the relaxation's first steps, and DFT finished it. No distortion of lower symmetry was looked for, except any that an order of spins or orbitals brings, so the crystal may be unstable against one.", "The values with spin–orbit coupling rest on a further run, with no atom moved. All the others leave it out. In our tests on six compounds, our DFT code and VASP differed by 0.01 eV per atom on average in the coupling's effect on the formation energy.", "The hull is built from a list of measured and predicted phases of these elements, in the same method. Most of those were relaxed by a learned potential and then loosely by DFT, which in a few left the potential's cell as it was.", "In our tests the cohesive energies of 22 transition metals missed by 0.4 eV per atom on average, and a compound carries its elements' errors in proportion.", "The states at the Fermi level are averaged over about 0.1 eV.", "The formation energy is relative to ω-Zr (lower in r²SCAN than its usual form), fcc Au and tetragonal In."], "values": {"formation_energy_eV_per_atom": -0.542, "energy_above_hull_meV_per_atom": 74, "cohesive_energy_eV_per_atom": 4.38, "band_gap_eV": 0.0, "states_at_fermi_level_per_eV_per_atom": 0.27, "unenhanced_sommerfeld_coefficient_mJ_per_K2_per_mol_of_atoms": 0.64, "density_g_per_cm3": 10.58, "volume_Å3_per_atom": 21.09, "magnetic_order": "none", "formation_energy_with_spin_orbit_eV_per_atom": -0.573, "band_gap_with_spin_orbit_eV": 0.0, "states_at_fermi_level_with_spin_orbit_per_eV_per_atom": 0.27, "dimensions_of_bonding": 3, "is_polar": true, "nearest_neighbours_Å": {"Au–In": 2.73, "Zr–Au": 2.89}, "neighbours": {"Zr": "6 Au (3 at 2.89 and 3 at 3.53 Å), 6 In (3 at 3.12 and 3 at 3.21 Å) and 2 Zr at 3.47 Å", "Au": "4 In (3 at 2.73 and 1 at 2.80 Å) and 6 Zr (3 at 2.89 and 3 at 3.53 Å)", "In": "4 Au (3 at 2.73 and 1 at 2.80 Å) and 6 Zr (3 at 3.12 and 3 at 3.21 Å)"}, "lowest_mixture_of_other_formulas": [{"formula": "Zr2Au2In", "space_group": "P4_2/mnm", "share_of_atoms": 0.556, "formation_energy_eV_per_atom": -0.615, "structure_is_from": "the Materials Project"}, {"formula": "ZrAuIn2", "space_group": "P4/mmm", "share_of_atoms": 0.444, "formation_energy_eV_per_atom": -0.45, "structure_is_from": "Alexandria"}], "energy_above_that_mixture_meV_per_atom": -1}, "structure": {"cell": {"a": 4.59, "c": 6.934}, "sites": [["Zr", "2a", 0, 0, 0], ["Au", "2b", "1/3", "2/3", 0.1644], ["In", "2b", "1/3", "2/3", 0.7613]], "relaxed_in": "r²SCAN", "before_relaxation": {"source": "a calculated one from the Alexandria database", "space_group": "P6_3mc", "cell": {"a": 4.639, "c": 6.883}, "sites": [["Zr", "2a", 0, 0, 0], ["Au", "2b", "1/3", "2/3", 0.1731], ["In", "2b", "1/3", "2/3", 0.7613]]}}, "notes_on_the_results": {"notes": ["The crystal lies 74 meV per atom above another structure of this formula, one from the Materials Project in space group F-43m. That structure has a formation energy of −0.617 eV per atom and 22.6 Å³ per atom, and is listed with 3 atoms in its primitive cell. On its own mesh of k-points, that structure's gap is 0.6 eV in r²SCAN (a full calculation, which looks between those k-points, may find it up to 1 eV narrower, or closed).", "No lower state came from starting with parallel spins.", "It has no gap, as the valence and conduction bands overlap, by at least 0.67 eV.", "With spin–orbit coupling it has no gap, as the valence and conduction bands overlap by at least 0.64 eV. Without it there is none, as they overlap by at least 0.67 eV. The two overlaps come from different k-points, so a change in them needn't all be the coupling's."]}, "run_times": {"relaxation_and_ground_state": ["The learned potential PET-MAD, first guess at the structure, which DFT may not use (6 atoms): 12 s on 4 vCPUs (AMD EPYC).", "Our DFT code, r²SCAN single point, 5 runs (6 atoms): from 6 s to 19 s (both of those: 320 k-points, spin-polarised, light settings) on 4 vCPUs, summing to 58 s.", "Our DFT code, r²SCAN relaxation (6 atoms, 384 k-points, 5 steps): 22 s on 4 vCPUs (Intel Xeon).", "Our DFT code, r²SCAN single point with band energies, 3 runs (6 atoms, 486 k-points): from 12 s (bands at 11 k-points) to 15 s (bands at 6 k-points) on 4 vCPUs, summing to 41 s.", "Our DFT code, r²SCAN single point with band energies (6 atoms, 486 k-points, bands at 434 k-points): 8 s on 16 vCPUs (Intel Xeon).", "Our DFT code, r²SCAN single point with density of states (6 atoms, 245 k-points, 1,960-point k-mesh for the density of states): 10 s on 4 vCPUs (AMD EPYC).", "Our DFT code, r²SCAN+SOC single point with density of states (6 atoms, 245 k-points, 1,960-point k-mesh for the density of states): 38 s on 16 vCPUs (Intel Xeon).", "Our DFT code, r²SCAN+SOC single point with band energies (6 atoms, 245 k-points, bands at 10 k-points): 29 s on 4 vCPUs (Intel Xeon).", "Together these used 24 vCPU-minutes."]}}